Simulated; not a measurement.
{"formula": "NiCN2", "space_group": "P6_3/mmc", "property": "band gap and magnetic moments under pressure", "method": {"name": "r²SCAN, from cells of slightly less and more volume with the shape and atoms relaxed, at 0 K", "program": "dft", "known_error": "In our tests of r²SCAN on nine mostly stiff crystals without moments, the gap's dE/d ln V was on average 1.0 eV from the measured one and its dE/dP 7 meV per GPa, though a soft crystal's error per GPa can be many times that, and those tests say nothing of a magnet's slopes."}, "notes": ["The remaining notes are on the crystal's structure and ground state.", "A non-collinear magnetic order, of which none was calculated, may be lower.", "r²SCAN can choose the wrong magnetic order, or give one to a crystal that really has none."], "caution": "Some of these results are doubtful; see the notes after them.", "values": {"gap_slope_with_pressure_meV_per_GPa": -14.3, "gap_slope_with_log_volume_eV": 1.74, "least_direct_gap_slope_with_log_volume_eV": 0.98, "log_moment_slope_with_log_volume": 0.37, "hydrostatic_bulk_modulus_GPa": 122}, "structure": {"cell": {"a": 3.13, "c": 9.236}, "sites": [["Ni", "2a", 0, 0, 0], ["C", "2c", "1/3", "2/3", 0.25], ["N", "4f", "1/3", "2/3", 0.1172]], "relaxed_in": "r²SCAN", "starting_structure": "a measured one from the Crystallography Open Database"}, "ground_state": {"method": "r²SCAN", "program": "dft", "energy_above_hull_meV_per_atom": 48, "band_gap_eV": 1.73, "magnetic_order": "antiferromagnetic"}, "notes_on_the_results": {"notes": ["With 2% less and more volume (steps of 0.02 in ln V), and the shape and atoms relaxed, in the same magnetic order, the pressure changes by +2.54 and −2.34 GPa, which is a bulk modulus of 122 GPa. Each 1% of volume changes a by 0.46% and c by 0.07%.", "The r²SCAN gap changes by −37 meV when squeezed and by +32 meV when stretched, so dE/d ln V is 1.74 eV and dE/dP is −14.3 meV per GPa.", "The least direct gap changes by −22 meV when squeezed and by +18 meV when stretched, so its dE/d ln V is 0.98 eV and its dE/dP is −8.1 meV per GPa.", "The integral of the spin density's size, which is 0.43 μB per atom, changes by −0.76% when squeezed and by +0.71% when stretched, so d ln m/d ln V is 0.37.", "A slope of under 1 eV in the volume is within the method's error, so even its sign is unsure.", "The remaining notes are on the crystal's structure and ground state.", "Without a U, the gap in r²SCAN of a compound with moments on an open d shell can be several times too narrow."]}, "run_times": {"this_property": ["r²SCAN relaxation in a fixed cell, 5 runs (8 atoms, 576 k-points, spin-polarised): from 7 s (1 step) to 11 s (4 steps) on 16 vCPUs (AMD EPYC), summing to 44 s.", "r²SCAN single point with band energies, 3 runs (8 atoms, 576 k-points, spin-polarised): from 14 s (bands at 60 k-points) to 15 s (bands at 57 k-points) on 4 vCPUs (AMD EPYC), summing to 44 s.", "Together these used 15 vCPU-minutes."]}}